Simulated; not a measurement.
{"formula": "La3Co2Sn4", "space_group": "C2/m", "property": "altermagnetism and spin splitting", "method": {"name": "r²SCAN", "program": "dft", "known_error": "Its classing of a given order agreed with a second analysis for all 137 antiferromagnets in our tests, so it is as sure as the calculated order and structure."}, "notes": ["In the calculated order, spins are opposed in half of the Co–Co pairs at 3.25 Å and in all at 4.62 Å. The real crystal's pattern can be another.", "The values leave out spin–orbit coupling.", "The remaining notes are on the crystal's structure and ground state.", "r²SCAN puts the magnetic metals Cr, Fe and Co too low in energy beside many of their compounds, so one that has been made can seem unstable, most of all where that element is among its competing phases.", "r²SCAN can give a metal moments that are too large, or that the real one lacks, and can choose the wrong order."], "caution": "The crystal's structure or ground state is in some doubt; see the notes after the results.", "structure": {"cell": {"a": 11.72, "b": 4.623, "c": 8.931, "beta": 105.94}, "sites": [["La", "2a", 0, 0, 0], ["La", "4i", 0.3726, 0, 0.313], ["Co", "4i", 0.3044, 0, 0.628], ["Sn", "4i", 0.0986, 0, 0.3962], ["Sn", "4i", 0.2916, 0, 0.9173]], "relaxed_in": "r²SCAN", "starting_structure": "a calculated one from the Alexandria database"}, "values": {"is_altermagnet": false, "largest_spin_moment_within_a_sphere_μB": 1.71}, "ground_state": {"method": "r²SCAN", "program": "dft", "energy_above_hull_meV_per_atom": 75, "magnetic_order": "antiferromagnetic"}, "notes_on_the_results": {"notes": ["It isn't an altermagnet, since a translation takes one spin's atoms to the other's, which makes the two spins' bands the same at every k-point. None of the orders that were searched is one.", "The remaining notes are on the crystal's structure and ground state.", "In its magnetic order, a distortion shifts atoms by up to 0.03 Å, which is averaged out in the structure that is given."]}}